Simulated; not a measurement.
{"formula": "Ca3Pd7Ag2", "space_group": "R-3m", "property": "electric field gradients and quadrupole couplings", "method": {"name": "r²SCAN", "program": "our DFT code", "known_error": "In our tests on 74 crystals, 83 quadrupole couplings of various elements lay typically 10% from the measured ones, and within 25% four times in five, though small ones can be far off."}, "notes": ["The gradients are for atoms at rest. Vzz is the tensor's principal value of largest size. A coupling is the size of eQVzz/h, for the isotope's tabulated quadrupole moment Q (Stone, IAEA, INDC(NDS)-0833, 2021). A site's number counts its element's sites in the structure's order."], "caution": "Some of these results are doubtful; see the notes after them.", "structure": {"cell": {"a": 5.417, "c": 26.658}, "sites": [["Ca", "3a", 0, 0, 0], ["Ca", "6c", 0, 0, 0.1398], ["Pd", "3b", 0, 0, 0.5], ["Pd", "18h", 0.1654, 0.8346, 0.2482], ["Ag", "6c", 0, 0, 0.3335]], "relaxed_in": "r²SCAN", "starting_structure": "a calculated one from the Alexandria database"}, "values": {"sites": {"Ca1": {"Vzz_1e21_V_per_m2": 1.81, "asymmetry": 0.0, "Vzz_axis": "along c", "isotope": "43Ca", "quadrupole_coupling_size_MHz": 1.78, "highest_NQR_line_MHz": 0.382}, "Ca2": {"Vzz_1e21_V_per_m2": 0.48, "asymmetry": 0.0, "Vzz_axis": "along c", "isotope": "43Ca", "quadrupole_coupling_size_MHz": 0.473, "highest_NQR_line_MHz": 0.101}, "Pd1": {"Vzz_1e21_V_per_m2": -8.92, "asymmetry": 0.0, "isotope": "105Pd", "quadrupole_coupling_size_MHz": 142, "highest_NQR_line_MHz": 42.7}, "Pd2": {"Vzz_1e21_V_per_m2": -7.84, "asymmetry": 0.62, "isotope": "105Pd", "quadrupole_coupling_size_MHz": 125, "highest_NQR_line_MHz": 35.3}, "Ag": {"Vzz_1e21_V_per_m2": -11.0, "asymmetry": 0.0}}}, "ground_state": {"method": "r²SCAN", "program": "our DFT code", "energy_above_hull_meV_per_atom": 9, "magnetic_order": "none"}, "notes_on_the_results": {"notes": ["The gradient at Pd1 and Pd2 is what is left of large parts that cancel. In our repeats of gradients over 0.3 × 10²¹ V/m² that passed our other checks, our DFT code's and VASP's sizes differed by over a quarter at 3 of 36 sites of Pd and 12 of 55 of Pt.", "At Pd1, Pd2 and Ag, a coarser mesh of k-points may change the gradient by up to a quarter, or by 0.04 × 10²¹ V/m² where it is small."]}, "run_times": {"this_property": ["Our DFT code, r²SCAN single point with electric field gradients (12 atoms, 864 k-points): 12 s on 16 vCPUs (AMD EPYC).", "Our DFT code, r²SCAN single point with electric field gradients (12 atoms, 500 k-points): 27 s on 4 vCPUs (AMD EPYC).", "Together these used 5.0 vCPU-minutes."]}}